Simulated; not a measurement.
{"formula": "RhPt2Cu8", "space_group": "C2/m", "property": "plasma frequency and Fermi velocity", "method": {"name": "r²SCAN", "program": "The DFT code and BoltzTraP2 26.3.1", "known_error": "In our tests on 28 metals, its plasma frequencies missed the measured ones by 13% in the median and were mostly too high, most of all in the magnets Fe and FeSn, at 1.7 and 2.6 times the measured."}, "notes": ["BoltzTraP2 interpolated the bands from 3556 irreducible k-points. The sums over the Fermi surface are at 300 K, without spin–orbit coupling. The plasma frequency is Drude's, unscreened. All electrons are taken to have one mean free path λ, which isn't calculated. Correlations that make electrons heavier are left out."], "values": {"plasma_frequency_eV": 4.15, "rms_fermi_velocity_1e5_m_per_s": 4.93, "resistivity_times_mean_free_path_1e-16_ohm_m2": 15.6, "lowest_plasma_frequency_eV": 3.57, "highest_plasma_frequency_eV": 4.77, "resistivity_times_mean_free_path_along_best_axis_1e-16_ohm_m2": 12.2, "resistivity_times_mean_free_path_along_worst_axis_1e-16_ohm_m2": 19.8}, "structure": {"cell": {"a": 13.162, "b": 3.749, "c": 5.761, "beta": 104.88}, "sites": [["Rh", "2a", 0, 0, 0], ["Pt", "4i", 0.2753, 0, 0.355], ["Cu", "4i", 0.0879, 0, 0.4572], ["Cu", "4i", 0.1792, 0, 0.9088], ["Cu", "4i", 0.3641, 0, 0.8245], ["Cu", "4i", 0.4586, 0, 0.2747]], "relaxed_in": "r²SCAN", "starting_structure": "a calculated one from the Alexandria database"}, "ground_state": {"method": "r²SCAN", "program": "dft", "energy_above_hull_meV_per_atom": 52, "magnetic_order": "none"}, "notes_on_the_results": {"notes": ["The plasma frequency is 4.77 eV at 9° from the normal to the bc plane, 4.03 at 9° from c and 3.57 along b, with a root mean square of 4.15. On their own k-mesh, these sums have 0.34 states per eV and atom at the Fermi level.", "The resistivity times λ is 12.2 × 10⁻¹⁶ Ω m² at 4° from the normal to the bc plane, 16.6 at 4° from c and 19.8 along b, with a harmonic mean of 15.6."]}, "run_times": {"this_property": ["r²SCAN single point with band energies, 12 runs (11 atoms, 360 k-points): from 23 s (bands at 168 k-points) to 54 s (bands at 320 k-points) on 16 vCPUs (Intel Xeon), summing to 6.7 min.", "BoltzTraP2, band interpolation and Boltzmann transport, 3 runs (11 atoms): from 8 s (8 bands, 168 irreducible k-points) to 15 s (9 bands, 1,217 irreducible k-points) on 4 vCPUs (AMD EPYC), summing to 31 s.", "BoltzTraP2, band interpolation and Boltzmann transport (11 atoms, 9 bands, 3,556 irreducible k-points): 33 s on 32 vCPUs (Intel Xeon).", "Together these used 2.1 vCPU-hours."]}}